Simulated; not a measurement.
{"material": "amorphous SiO₂/largely crystalline HfO₂ with an oxide layer of 75% Mg and 25% Li", "family": "dipole layers between amorphous silica and largely crystalline hafnia", "design": {"dopant": "Mg", "codopant": "Li", "share": 25}, "added_cations_1e14_per_cm2": {"Li": 1.81, "Mg": 5.44}, "method": "Learned potentials made this structure. NEP89 quenched the two films, and PET-MAD relaxed them, and then, with every mass set to 25 u, melted the middle of the stack at 5000 K, held it at 3200 K for 4.5 ps, cooled it to 1400 K in 9 ps and then to 100 K, and relaxed it. r²SCAN in our DFT code at 500 eV (PAW, Γ point, dipole correction) then relaxed it for up to 12 steps, towards 0.12 eV/Å. Atoms tagged 0 stayed where the potentials put them, and those tagged 2 moved as one body. The undoped stacks' and crystalline oxides' values were calculated beforehand in our DFT code, with the same PAW files. A threshold shift is the vacuum step of a blank, which is the same stack with a layer of HfO₂, less this stack's.", "check_against_measurements": {"summary": "This method missed its check against measured shifts twice. At first, against the stack with no layer, only three of La, Al, Y, Mg and Sc had the right sign, where four were asked. The blank was brought in after that, and Ti, Ta, Sr and three lanthanides were tried, the last with Y standing in for them in the melt. Differences between layers were then 0.32 V off (root mean square), where 0.25 was allowed and predicting no change gives 0.44. Against the blank, ten of the 11 shifts were too negative, and two of the three measured as positive weren't reproduced. The most negative shift was about twice the largest reported for it, and for the four new elements with negative measured shifts, differences were no better than predicting none. So the check supports a large change's direction, and not its size. Most measured doses are unknown, and two values are inferred from abstracts. The other elements, and the gap, thickness and energy, are unchecked.", "properties": {"threshold shift": {"bar": "missed, with differences between layers 0.32 V off, where 0.25 was allowed and predicting no change gives 0.44, and two of three measured positive shifts not reproduced", "least_change_taken_as_resolved": "0.75 V"}}}, "limits": "There is no silicon channel, gate metal or fixed charge, and the layer was put at the interface by hand. The potentials have no explicit long-range electrostatics. PET-MAD's energies favour large dipoles more than r²SCAN's do, so it probably exaggerates differences between layers. The slab's free faces can set its gap. The melt's height is fixed by an assumed volume for each oxide, which the added thickness mostly repeats.", "zero_of_the_shifts": "The blank only adds HfO₂ to HfO₂, which should shift nothing, yet its vacuum step lies 0.26 ± 0.05 V from that of the stack with no layer, for an unknown cause. So the zero of these shifts is unsure by about that much, and those from the blank were mostly more negative than the measured ones.", "cells": 126, "threshold_shift_V": {"mean": -0.521, "standard_error": 0.086}, "added_thickness_angstrom": {"mean": 1.381, "standard_error": 0.021}, "slab_gap_r2SCAN_plus_HSE06_opening_eV": {"mean": 4.874, "standard_error": 0.052}, "energy_per_cation_from_crystalline_oxide_eV": {"mean": -0.094, "standard_error": 0.035}, "single_cells_shifts_V": [0.25, 0.12, -0.48, -0.98, -1.71, 0.87, -1.71, -1.26, 0.2, 0.16, -0.6, -0.54, -1.69, -1.09, -0.25, -0.8, -1.16, 0.28, 1.36, 0.02, -1.32, 1.35, -0.39, -1.4, -1.42, 0.08, 0.8, 0.16, -0.1, 0.12, -2.09, 0.07, 0.01, -0.67, 0.17, -1.63, -1.14, 0.64, 0.02, -1.83, -0.78, -0.55, -1.32, -1.67, -0.88, -0.75, 2.54, -1.33, -1.97, -0.32, -1.51, -0.61, -0.87, 0.08, 0.27, -1.5, -0.55, -0.61, -1.52, 0.12, -1.11, -0.89, -1.44, -1.54, -1.03, 0.55, -0.42, -1.29, -0.31, -0.61, 0.77, 0.81, -1.61, -0.17, -2.69, -1.52, -1.14, -0.29, -0.32, -0.77, -0.44, -1.0, 0.39, 1.75, -0.85, -1.61, -1.82, -1.5, 0.31, -2.48, 0.69, 2.36, -0.8, -1.57, -0.77, -0.2, -1.23, -1.5, 0.52, -0.62, -0.61, -1.55, -0.26, -0.07, 0.63, -0.23, 0.46, -0.7, -0.51, 0.55, 0.1, -1.41, 0.11, -2.41, 0.35, 0.49, 0.47, 0.51, -0.82, -1.08, 0.98, -1.22, -0.7, -1.21, 1.02, -1.84], "report": "Means over 126 cells, each ± its standard error. Of its oxygens, 64% also bind Si and 48% Hf. Its depths have a standard deviation of 3.1 Å.\nMg: effective coordination number 4.1, with Mg–O bonds of 2.01 Å. Of its oxygens, 56% also bind Si and 59% Hf. Its depths have a standard deviation of 2.1 Å.\nAgainst the stack with no layer, Si–O–Si bridges change by −3.2 ± 0.2 a cell, and oxygens on just one Si by +6.6 ± 0.4. Against the blank, whose HfO₂ itself opens about two bridges, they change by −1.2 ± 0.2 and +2.6 ± 0.4.\nThickness added to the stack with no layer: +1.38 ± 0.02 Å. The melt was held 1.37 Å taller, by an assumed 18.9 Å³ for each added cation with its oxygen, so this thickness mostly repeats an input.\nGap of the whole slab: 4.87 ± 0.05 eV, against 5.10 in the blank. It is r²SCAN's mean of 3.81 eV, plus the 1.06 eV that HSE06 adds in 4 of the cells.\nIn r²SCAN the highest filled state lies 95% on O, with 32% in the two unmelted outer layers. In r²SCAN the lowest empty state lies 49% on O, 41% on Hf, 7% on Si, with 65% in the two unmelted outer layers. A state's shares are as our DFT code divides it among the atoms, and another division would give other shares.\nEnergy to take in a cation from Li₂O (space group 225, relaxed in r²SCAN in VASP) and MgO (space group 225, relaxed in r²SCAN in VASP): −0.09 ± 0.04 eV. It includes what the fast quench leaves in the glass.\nr²SCAN's root mean square force on the melted atoms was 0.21 eV/Å before it relaxed them. The largest force left in a cell has a median of 0.10 eV/Å, and is at most 1.29.", "run_times": ["melt and quench of 2 cells with the learned potential PET-MAD, 64 runs (159 atoms): 2,486 to 4,878 s each on 4 vCPUs (AMD EPYC, Intel Xeon).", "r²SCAN relaxation in our DFT code, 127 runs (159 atoms): 87 to 1,360 s each on 16 vCPUs (AMD EPYC, Intel Xeon).", "HSE06 single point in our DFT code, 4 runs (159 atoms): 569 to 758 s each on 16 vCPUs (Intel Xeon)."]}